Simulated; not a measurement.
{"material": "amorphous W₅₂Ni₃₇Al₁₁", "nominal_atomic_percent": {"Al": 11.0, "Ni": 37.0, "W": 52.0}, "how_its_cells_were_made": "The learned potential PET-MAD-S 1.6 cooled 6 melts of about 100 atoms (starting temperature 2700 to 3100 K) at 30 to 34 K/ps, with its pressure corrected to DFT's, to 45% of their starting temperature, and then to 300 K in a few ps. VASP, in r²SCAN at one k-point, without spin, then relaxed each glass's atoms and volume at 0 K. So fast a quench leaves more disorder than a real glass has, and the composition may really crystallise or unmix.", "cell": "Number 5 of 5. One cell's values scatter about the glass's.", "atoms_in_the_cell": {"Al": 12, "Ni": 38, "W": 53}, "structure": {"method": "A learned potential's quench, relaxed in r²SCAN by VASP.", "cubic_cell_side_angstrom": 11.275, "positions_angstrom": {"Al": [[2.82, 2.61, 8.51], [2.02, 2.64, 3.76], [4.24, 0.8, 3.86], [0.52, 5.29, 4.1], [10.22, 3.38, 9.86], [5.72, 1.02, 11.24], [3.34, 7.41, 1.91], [1.02, 7.06, 8.59], [4.19, 3.64, 4.48], [1.33, 10.81, 6.21], [8.5, 7.05, 7.13], [8.34, 2.58, 5.33]], "Ni": [[0.87, 4.2, 8.81], [6.6, 10.46, 6.59], [10.17, 2.04, 0.47], [1.6, 6.5, 6.34], [0.38, 3.86, 0.27], [6.72, 8.38, 7.91], [11.02, 4.29, 6.17], [7.89, 6.39, 4.8], [6.46, 0.86, 2.35], [7.78, 0.99, 7.53], [6.74, 3.0, 0.9], [5.84, 7.13, 1.35], [6.41, 4.45, 5.5], [3.04, 9.73, 3.57], [10.18, 7.96, 8.9], [8.83, 4.11, 0.31], [0.68, 1.48, 7.52], [1.74, 0.33, 3.96], [7.27, 8.01, 3.12], [2.78, 5.75, 4.09], [8.03, 7.12, 9.5], [9.54, 4.53, 4.13], [8.46, 4.72, 8.96], [1.01, 7.99, 4.42], [1.03, 7.09, 2.21], [4.87, 9.85, 8.25], [4.98, 8.64, 3.08], [10.28, 6.51, 5.56], [2.07, 10.58, 11.08], [10.41, 5.73, 7.89], [6.95, 3.24, 7.6], [0.05, 3.29, 2.6], [8.54, 4.78, 6.47], [4.61, 3.47, 7.22], [3.49, 1.3, 10.55], [8.52, 0.52, 4.05], [4.48, 10.32, 10.53], [2.21, 8.87, 7.32]], "W": [[0.33, 10.11, 8.87], [10.2, 6.03, 10.46], [3.83, 10.9, 1.53], [9.01, 9.74, 2.16], [4.18, 2.26, 1.74], [8.4, 7.31, 0.85], [5.99, 8.11, 5.55], [4.94, 4.72, 1.67], [2.82, 8.5, 9.92], [0.95, 1.53, 10.02], [8.81, 9.73, 7.86], [10.91, 10.93, 0.25], [8.25, 0.53, 0.64], [6.44, 3.01, 3.48], [9.65, 0.7, 9.33], [4.16, 10.39, 5.94], [2.71, 3.72, 10.9], [5.84, 1.6, 5.83], [5.87, 8.21, 10.23], [10.5, 5.52, 1.69], [9.93, 0.25, 6.42], [2.3, 4.66, 1.96], [2.75, 11.17, 8.54], [7.64, 2.33, 9.81], [5.19, 3.49, 9.93], [1.02, 9.69, 2.2], [10.82, 10.17, 4.37], [8.84, 2.75, 2.52], [5.43, 6.21, 3.75], [6.42, 9.64, 1.14], [8.92, 9.37, 10.58], [6.42, 10.36, 4.04], [0.3, 8.38, 11.2], [7.67, 5.28, 2.4], [4.32, 5.7, 6.15], [6.85, 5.36, 10.91], [1.62, 1.6, 1.26], [6.94, 10.69, 9.53], [1.56, 6.12, 11.03], [3.38, 7.93, 5.12], [9.81, 7.44, 3.34], [11.03, 2.0, 4.96], [5.26, 1.17, 8.4], [8.52, 9.12, 5.12], [9.62, 2.82, 7.54], [3.11, 1.55, 6.13], [2.11, 4.02, 6.25], [6.13, 5.61, 8.32], [3.15, 5.27, 8.59], [10.96, 8.62, 6.58], [4.27, 6.16, 10.78], [10.71, 0.74, 2.59], [4.2, 7.53, 7.94]]}}, "density": {"method": "The volume that VASP's r²SCAN gave after the learned potential's quench.", "known_error": "Against 31 measured amorphous metals it was 3% high on average, and its root-mean-square error in a change was 9%.", "g_per_cm3": 14.2}, "resistivity": {"method": "Calculated by the Kubo–Greenwood formula, in r²SCAN without spin, by our plane-wave PAW DFT code, at 500 eV on a shifted 3×3×3 mesh. The formula's delta function is broadened to a half-width of 0.1 eV at 1/e of its height. The conductivity is averaged over the axes. The structure is VASP's relaxed one, with no thermal motion, so the temperature enters only by the Fermi function. Spin–orbit coupling, localisation beyond the cell, and a real sample's impurities, voids and surfaces are left out.", "known_error": "It narrowly missed our bar on 93 measured amorphous metals with under 40% of Mn, Fe and Co. It was about 10% low on average, and the root-mean-square error of the logarithm was 26% (32% among films), against 53% for one constant. By a split made afterwards, the 71 that are based on transition metals give 21% against 28%, with 83% of clearly different pairs in the right order, where our bar is 85%. All ten that measure over 300 µΩ cm came out at 0.4 to 0.7 of that. Only one of the 93 held nitrogen, and none was a boride or phosphide of an early transition metal.", "cautions": ["Some of these results are doubtful; see the notes after them."], "at_300_k_microohm_cm": 154.0, "at_other_broadenings_microohm_cm": {"0.05 eV": 152.0, "0.2 eV": 150.0, "0.4 eV": 144.0}, "notes_on_the_results": {"cautions": ["In this cell, the program found no broadening at which the conductivity is level at 300 K.", "Among the checked alloys that were calculated at 100 to 200 µΩ cm, one constant did as well as this method (22%), so a small difference from another such alloy may not be real."]}}, "density_of_states": {"method": "Our sums over the same levels, in r²SCAN without spin, by our plane-wave PAW DFT code, each broadened by exp(−x²/s²) with s = 0.15 eV, and counting both spins.", "known_error": "It wasn't checked against measurements. A measured Sommerfeld coefficient is larger than the bare one, by the electrons' coupling to vibrations and spins.", "at_the_fermi_level_per_ev_and_atom": 0.73}, "run_times": ["r²SCAN ground state and Kubo–Greenwood sums in our DFT code (103 atoms): 286 s on 16 vCPUs (AMD EPYC)."]}